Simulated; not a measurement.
{"formula": "Li4NBr", "space_group": "R-3m", "property": "band gap", "method": {"name": "HSE06, without phonons or spin–orbit coupling, but for the values that name the coupling", "program": "dft", "known_error": "In our tests on 150 semiconductors to which it gave 1 to 4 eV, HSE06 missed the measured gap by 0.3 eV on average, and was up to about 1 eV too narrow in ionic ones."}, "notes": ["Coordinates of k are in the reciprocal axes of the conventional cell."], "structure": {"cell": {"a": 3.711, "c": 20.538}, "sites": [["Li", "6c", 0, 0, 0.0925], ["Li", "6c", 0, 0, 0.3423], ["N", "3a", 0, 0, 0], ["Br", "3b", 0, 0, 0.5]], "relaxed_in": "r²SCAN", "starting_structure": "a calculated one, made by putting other elements into a structure from the Materials Project or the Crystallography Open Database and relaxing it with the learned potential PET-OMat"}, "values": {"band_gap_eV": 2.77, "gap_type": "indirect", "valence_top_at": "Γ", "conduction_bottom_at": "zone-boundary point k = (0, 0.5, 1)", "least_direct_gap_eV": 2.93, "least_direct_gap_at": "Γ", "band_gap_with_spin_orbit_eV": 2.77}, "ground_state": {"method": "r²SCAN", "program": "dft", "energy_above_hull_meV_per_atom": 9, "band_gap_eV": 2.25, "magnetic_order": "none"}, "notes_on_the_results": {"notes": ["Spin–orbit coupling doesn't change the gap in r²SCAN on this structure, and so is taken not to change HSE06's."]}, "run_times": {"this_property": ["HSE06 single point with band energies (6 atoms, 108 k-points, bands at 2 k-points): 7 s on 16 vCPUs (Intel Xeon).", "r²SCAN+SOC single point with band energies (6 atoms, 108 k-points, with a search for the band edges over many further k-points): 5 s on 16 vCPUs (Intel Xeon).", "Together these used 3.2 vCPU-minutes.", "Of these, the runs added for a study of the band edges with spin–orbit coupling (methods run: r²SCAN+SOC) used 80 vCPU-seconds.", "A calculation may also rest on runs that weren't added for it."]}}